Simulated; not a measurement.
{"material": "amorphous Si₈₄Sr₁₆ oxide", "nominal_atomic_percent": {"O": 64.79, "Si": 29.58, "Sr": 5.63}, "how_its_cells_were_made": "The learned potential PET-MAD-S 1.6 cooled 6 melts of about 100 atoms (starting temperature 4000 to 4400 K) at 88 to 97 K/ps, with its pressure corrected to DFT's, to 45% of their starting temperature, and then to 300 K in a few ps. VASP, in r²SCAN+rVV10 without spin, then relaxed each glass's atoms and volume at 0 K. Springs kept the hot anions from pairing. So fast a quench leaves more disorder than a real glass has, and the composition may really crystallise or unmix.", "cell": "Number 5 of 6. One cell's values scatter about the glass's.", "atoms_in_the_cell": {"O": 65, "Si": 30, "Sr": 5}, "structure": {"method": "A learned potential's quench, last relaxed in r²SCAN+rVV10 by our DFT code.", "cubic_cell_side_angstrom": 11.391, "positions_angstrom": {"O": [[0.35, 2.56, 5.78], [5.0, 1.83, 6.35], [3.12, 11.28, 2.76], [5.1, 8.67, 2.04], [7.34, 1.64, 7.36], [5.67, 7.65, 8.3], [6.88, 3.48, 5.41], [9.43, 2.44, 8.75], [3.47, 3.16, 8.14], [2.83, 8.08, 0.9], [1.16, 4.75, 6.94], [1.51, 10.94, 4.94], [8.21, 5.59, 4.31], [2.54, 5.5, 8.98], [3.21, 6.16, 4.98], [2.82, 3.04, 5.69], [5.48, 5.74, 3.83], [9.84, 1.14, 6.49], [5.72, 10.36, 5.77], [3.97, 10.65, 0.25], [8.05, 3.28, 3.0], [4.31, 1.19, 9.94], [1.18, 4.62, 4.3], [3.6, 9.58, 6.95], [8.99, 11.2, 8.44], [7.36, 7.81, 2.99], [9.46, 3.43, 5.19], [7.96, 3.21, 0.37], [4.69, 6.2, 1.31], [0.23, 7.96, 1.08], [9.22, 10.4, 10.86], [1.06, 9.92, 7.5], [2.84, 10.53, 9.23], [10.47, 9.1, 8.94], [10.86, 1.71, 0.42], [11.36, 0.14, 9.76], [5.04, 7.92, 10.84], [3.36, 4.58, 2.85], [6.71, 10.37, 3.3], [10.23, 1.15, 3.89], [9.81, 7.04, 2.74], [3.38, 1.71, 0.95], [8.28, 9.97, 5.43], [9.15, 7.9, 0.37], [3.67, 3.72, 10.62], [5.34, 5.6, 6.55], [5.25, 7.86, 5.51], [3.63, 9.38, 4.34], [1.73, 6.67, 2.81], [0.86, 7.25, 8.1], [7.84, 5.55, 1.7], [5.79, 3.92, 1.9], [1.46, 9.26, 2.94], [5.41, 10.12, 9.45], [9.85, 9.7, 2.26], [1.47, 11.29, 0.64], [7.47, 8.62, 9.86], [1.74, 1.89, 10.33], [7.2, 9.61, 0.91], [7.59, 5.9, 8.12], [10.55, 8.41, 6.43], [5.19, 5.1, 9.05], [7.06, 0.96, 4.85], [11.28, 4.89, 9.14], [2.68, 0.81, 7.25]], "Si": [[2.98, 0.15, 1.21], [8.13, 3.96, 4.48], [4.16, 10.95, 10.06], [1.59, 8.01, 1.92], [1.04, 5.65, 8.34], [10.13, 8.25, 1.67], [3.31, 2.17, 10.79], [0.09, 8.62, 7.68], [8.3, 6.49, 2.94], [10.07, 10.58, 9.49], [2.52, 10.58, 7.62], [3.52, 2.16, 6.85], [7.02, 10.72, 4.86], [6.62, 9.09, 2.34], [7.41, 3.95, 1.63], [6.55, 2.0, 5.99], [0.6, 0.91, 11.11], [4.4, 7.74, 0.92], [4.82, 6.32, 5.21], [4.85, 5.09, 2.46], [6.01, 6.03, 7.99], [4.52, 9.3, 5.65], [1.38, 3.79, 5.65], [8.27, 9.12, 11.2], [2.39, 10.29, 3.83], [3.73, 4.42, 9.15], [10.3, 2.03, 5.19], [2.37, 5.53, 3.71], [5.84, 8.57, 9.62], [8.86, 1.31, 7.79]], "Sr": [[0.36, 2.54, 8.37], [8.29, 8.31, 7.17], [9.12, 0.96, 1.76], [8.9, 4.49, 9.84], [10.64, 10.12, 4.59]]}}, "density": {"method": "The volume that VASP's r²SCAN+rVV10 gave after the learned potential's quench.", "known_error": "It was 4% from the measured density (root mean square) in 45 oxide glasses and dense films.", "g_per_cm3": 2.61}, "thermal_conductivity": {"method": "Calculated by the harmonic theory of Allen and Feldman, in r²SCAN+rVV10 without spin, by our plane-wave PAW DFT code. That relaxed the cell's atoms again at its volume, to 0.003 eV/Å, and found its force constants by perturbation theory, at 500 eV and Γ. They were interpolated to 4×4×4 wavevectors, with the long-ranged forces of the Born charges. A mode's diffusivity sums its couplings to the others by the heat flux, and we gave that sum's delta function a Gaussian's standard deviation of 1.4 meV, which is four spacings of the lower half of the modes. The modes have Bose–Einstein statistics, and the structure is frozen at every temperature. Anharmonicity, the long free paths of sound waves, any electrons' heat and a film's interfaces are left out.", "known_error": "It usually reads low, and it failed its check on films. For about 55 bulk oxide glasses at room temperature, it gave a median 0.8 of the measured value, and 0.65 to 1.1 for eight in ten. About a quarter of those were measured as diffusivities, which we multiplied by our own heat capacities. For 19 oxide and nitride films the median was 0.8 too, but that range was 0.5 to 1.6, and it predicted the changes between one laboratory's films no better than assuming none. In–Zn and In–Ga–Zn oxides read 0.45 to 0.75, and no oxide of Hf or Zr could be checked. Other temperatures are nearly unchecked, and the cold values can be much lower still, as Si₃N₄'s was at 100 K.", "at_300_k_w_per_m_k": 0.735, "along_x_y_and_z_at_300_k_w_per_m_k": [0.767, 0.759, 0.679], "by_temperature_w_per_m_k": {"100 K": 0.372, "150 K": 0.511, "200 K": 0.608, "250 K": 0.68, "300 K": 0.735, "400 K": 0.812, "500 K": 0.861, "600 K": 0.893}}, "dielectric_response": {"method": "Perturbation theory in r²SCAN+rVV10 by our DFT code, on a shifted 2×2×2 mesh, with the ions' part from the harmonic modes at Γ. One soft mode can dominate that part in a cell.", "known_error": "These weren't themselves checked against measurements. In 356 oxide cells both constants were a median 2% above those of a method in VASP, whose static constant erred by about 25% against measured oxides. That one was 1.6 to 1.8 times too high for five of nine films with much La or Zr, and only 0.4 to 0.6 of the four highest measured constants, those of Nb₂O₅, SrTa₂O₆, LaLuO₃ and a bismuth borate.", "electronic_dielectric_constant": 2.29, "static_dielectric_constant": 5.21, "mean_born_charges_e": {"O": -1.64, "Si": 3.15, "Sr": 2.37}}, "run_times": ["r²SCAN+rVV10 relaxation, perturbation theory with a field and Allen–Feldman sums in our DFT code (100 atoms): 472 s on 16 vCPUs (AMD EPYC)."]}